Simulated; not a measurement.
{"formula": "RuSi", "space_group": "P2_13", "property": "a dopant's or impurity's charge states, levels and formation energy", "of": {"defect": "interstitial F"}, "series": ["Guests between the atoms in RuSi (P2_13)", "F between the atoms in different crystals"], "results": {"r²SCAN": {"method": {"name": "r²SCAN supercell at one k-point, searched from several starting structures in PBEsol, corrected for its size, and set against HSE06's band edges, with the energies of the states that are stable or nearly so from a larger supercell of 160 atoms at four k-points", "program": "VASP 6.6.1 for the supercells and the alignment of the band edges, and our DFT code for the host's permittivities, gap in HSE06 and competing phases, with our own scripts for the search, the relaxations and the size correction", "known_error": "As it's run here, against 10 measured levels of interstitials (all in Si or Ge), this method was 0.08 eV off on average, or 7% of the gap (18% at worst), where guessing mid-gap is 27% off. Any that it didn't find in the gap (2) count as at its edge. That passed our mark. For impurities of all sorts it missed our pass mark in Ge, since it lacked over a fifth of the levels and it often mistook the change from one guest to another: 29 levels were 24% of the gap off on average, and mostly too high. The tests of the method as it's run here weren't blind: the calculation, and our rules for which values count, were refined after results on those cases had been seen, though nothing was fitted to them. Formation energies were checked only for 8 interstitial 3d metals in Si, and were 0.43 eV (16%) from measured ones on average, and mostly too low.", "formation_energies": "They are VASP's, all lowered by 0.05 eV, which is our DFT code's difference from it on single points at a charge of +1, each with its own elements. That is because VASP's PAW files here are lighter."}, "values": {"host_band_gap_in_HSE06_eV": 0.74, "stable_charges": [1, 0], "transition_levels": [{"charges": "+1/0", "above_valence_band_eV": 0.62, "below_conduction_band_eV": 0.12, "kind": "probably a shallow donor"}], "formation_energy_with_fermi_level_at_valence_band_top_eV": {"+1": 5.08, "0": 5.7}, "formation_energy_with_fermi_level_in_mid_gap_eV": 5.45, "growth_for_these_energies": {"favours_the_defect": "most", "chemical_potentials_from_elements_at_0_K_eV": {"F": -3.91}, "in_equilibrium_with": ["elemental Ru", "solid SiF₄ from the Materials Project"]}, "unpaired_electrons": {"+1": 0, "0": 1}}, "bader_charges": {"method": "Bader's partition of r²SCAN's density in our DFT code, on VASP's structures and spins, in units of e. They are usually much smaller than formal charges.", "by_the_cell's_charge": {"+1": {"guest": -0.89, "nearest_neighbours": [{"element": "Ru", "count": 2, "mean_charge": -0.62, "in_the_perfect_crystal": -0.77}, {"element": "Si", "count": 1, "mean_charge": 1.1, "in_the_perfect_crystal": 0.77}]}, "0": {"guest": -0.89, "nearest_neighbours": [{"element": "Ru", "count": 2, "mean_charge": -0.66, "in_the_perfect_crystal": -0.77}, {"element": "Si", "count": 1, "mean_charge": 1.1, "in_the_perfect_crystal": 0.77}]}}}, "second_code": {"method": "Our DFT code repeated the stable states in r²SCAN as single points on VASP's structures and spins, with its own PAW files and its own energies of the elements. It then searched each for a lower electronic state, with the spin free and the atoms held. The structures, the band edges, any change in a larger supercell and any hydrogen-like estimate are taken from the first calculation, so those aren't checked.", "levels_above_valence_band": {"(+1/0)": {"VASP_eV": 0.62, "dft_eV": 0.61, "difference_as_percent_of_the_gap": -0.9}}, "formation_energy_from_the_elements_in_mid_gap": {"VASP_eV": 1.6, "dft_eV": 1.54, "difference_as_percent": -3.4}, "search_by_charge": {"+1": "It found no state more than 0.05 eV lower.", "0": "It found no state more than 0.05 eV lower."}}}, "HSE06": {"method": {"name": "HSE06 supercell at one k-point, with the atoms relaxed from where r²SCAN left them after a search in PBEsol, and corrected for its size, with r²SCAN's changes of energy in a larger supercell of 160 atoms at four k-points", "program": "Our DFT code, after the semilocal runs in VASP 6.6.1, with our own scripts for the search, the relaxations and the size correction", "known_error": "As it's run here, against 9 measured levels of interstitials (all in Si or Ge), this method was 0.13 eV off on average, or 12% of the gap (28% at worst), where guessing mid-gap is 26% off. Any that it didn't find in the gap (2) count as at its edge. That missed our pass mark, since it lacked over a fifth of the levels. It gave no value for 1 more. For impurities of all sorts it missed our pass mark in Ge, since it lacked over a fifth of the levels and it often mistook the change from one guest to another: 30 levels were 24% of the gap off on average, and mostly too high. The tests of the method as it's run here weren't blind: the calculation, and our rules for which values count, were refined after results on those cases had been seen, though nothing was fitted to them."}, "values": {"host_band_gap_eV": 0.74, "stable_charges": [1, 0], "further_charges_may_be_stable": true, "transition_levels": [{"charges": "+1/0", "above_valence_band_eV": 0.33, "below_conduction_band_eV": 0.41, "doubt": "One of its states may have a widely spread carrier, so it is less sure"}]}}, "DD-RSH-CAM": {"method": {"name": "DD-RSH-CAM supercell at one k-point, with the atoms relaxed from where r²SCAN left them after a search in PBEsol, and corrected for its size, with r²SCAN's changes of energy in a larger supercell of 160 atoms at four k-points", "program": "Our DFT code, after the semilocal runs in VASP 6.6.1, with our own scripts for the search, the relaxations and the size correction", "known_error": "As it's run here, against 9 measured levels of interstitials (all in Si or Ge), this method was 0.23 eV off on average, or 20% of the gap (54% at worst), and mostly too high, where guessing mid-gap is 26% off. Any that it didn't find in the gap (2) count as at its edge. That missed our pass mark, since it lacked over a fifth of the levels. It gave no value for 1 more. For impurities of all sorts it missed our pass mark in Ge, since it lacked over a fifth of the levels and it often mistook the change from one guest to another: 30 levels were 23% of the gap off on average, and mostly too high. The tests of the method as it's run here weren't blind: the calculation, and our rules for which values count, were refined after results on those cases had been seen, though nothing was fitted to them."}, "values": {"host_band_gap_eV": 0.47, "stable_charges": [1, 0], "further_charges_may_be_stable": true, "transition_levels": [{"charges": "+1/0", "below_conduction_band_eV": 0.29, "doubt": "One of its states may have a widely spread carrier, so it is less sure"}]}}}, "formation_energy_from_the_elements_in_mid_gap": {"about": "The guest comes from its element at 0 K, and any atom that it replaces returns to its own, so no compound limits their chemical potentials. The Fermi level is in the middle of HSE06's gap, and each method has its own lowest charge there. The elements have r²SCAN's structures and magnetic orders in each method, but for weak moments and moves worth under 0.05 eV, and any change that r²SCAN found in a larger supercell is added in each. Unless it's noted otherwise, the r²SCAN and rev-vdW-DF2 values are VASP's, shifted by our DFT code's difference from it on single points in r²SCAN. The HSE06 value comes from the same code and supercells as its levels, with no dispersion forces. The rev-vdW-DF2 value comes from single points in VASP on r²SCAN's structures and spins, at each charge within 0.5 eV of the lowest in r²SCAN. HSE06's and rev-vdW-DF2's formation energies haven't been checked against measurements. The charge in mid-gap is +1 in r²SCAN, 0 in HSE06, +1 in rev-vdW-DF2.", "r²SCAN": {"program": "VASP, shifted towards our DFT code", "charge": 1, "energy_eV": 1.54}, "HSE06": {"program": "our DFT code", "charge": 0, "energy_eV": 2.08, "by_charge_with_fermi_level_at_valence_band_top_eV": {"+1": 1.75, "0": 2.08}}, "rev-vdW-DF2": {"program": "VASP, shifted towards our DFT code", "charge": 1, "energy_eV": 1.68}, "agreement": {"on_the_sign": "they agree", "spread_eV": 0.54, "spread_as_percent_of_the_mean_size": 31}}, "explaining_quantities": {"about": "These are for the first supercell, and the charges that came out stable, except those whose energy is only an estimate. Each functional relaxes from the last one's structure, and stops once it's predicted to gain under 8 meV more (16 in r²SCAN, after its first step), so distances may be a few hundredths of an Å off its own minimum, or still the last one's. One k-point can split bonds that should be equal, by as much as 6% for a soft centre in a narrow gap, and so a splitting of that size doesn't show a real distortion. A guest's move off its site may be false too. Orbitals are Kohn–Sham ones at the supercell's one k-point, which misses the band edges, and count from that functional's own valence-band top with no correction for the cell's charge, so they aren't transition levels. The nearest atoms needn't all be bonded.", "host_band_edges_on_r²SCAN's_structure_with_the_mean_potentials_aligned": {"r²SCAN": {"valence_band_top_eV": 0.0, "conduction_band_bottom_eV": 0.29}, "HSE06": {"valence_band_top_eV": -0.31, "conduction_band_bottom_eV": 0.43}}, "host_static_permittivity_in_r²SCAN_principal_values": [49.6, 49.6, 49.6], "r²SCAN": {"moments_and_shares": "within VASP's atomic spheres", "by_charge": {"+1": {"nearest_atoms_Å": {"Si": [1.69, 2.56], "Ru": [2.02, 2.06]}, "largest_move_of_a_host_atom_Å": 0.71, "the_cell's_moment_μB": 0, "highest_filled_orbital": {"eV": -0.07, "percent_on_the_guest": 0}, "lowest_empty_orbital": {"eV": 0.23, "percent_on_the_guest": 0}}, "0": {"nearest_atoms_Å": {"Si": [1.7, 2.56], "Ru": [2.03, 2.07]}, "largest_move_of_a_host_atom_Å": 0.71, "the_cell's_moment_μB": 1, "moment_on_the_guest_μB": 0.0, "highest_filled_orbital": {"eV": 0.11, "percent_on_the_guest": 0}, "lowest_empty_orbital": {"eV": 0.29, "percent_on_the_guest": 0}}}}, "HSE06": {"moments_and_shares": "Hirshfeld's and Voronoi's, in our DFT code", "by_charge": {"+1": {"nearest_atoms_Å": {"Si": [1.68, 2.55], "Ru": [1.99, 2.04]}, "largest_move_of_a_host_atom_Å": 0.67, "the_cell's_moment_μB": 0, "highest_filled_orbital": {"eV": -0.13, "percent_on_the_guest": 0}, "lowest_empty_orbital": {"eV": 0.66, "percent_on_the_guest": 1}}, "0": {"nearest_atoms_Å": {"Si": [1.69, 2.55], "Ru": [2.0, 2.06]}, "largest_move_of_a_host_atom_Å": 0.69, "the_cell's_moment_μB": 1, "moment_on_the_guest_μB": 0.01, "highest_filled_orbital": {"eV": -0.02, "percent_on_the_guest": 1}, "lowest_empty_orbital": {"eV": 0.73, "percent_on_the_guest": 0}}, "-1": {"is_settled": false, "nearest_atoms_Å": {"Si": [1.68, 2.56], "Ru": [2.01, 2.08]}, "largest_move_of_a_host_atom_Å": 0.67, "the_cell's_moment_μB": 0, "highest_filled_orbital": {"eV": 0.08, "percent_on_the_guest": 1}, "lowest_empty_orbital": {"eV": 0.76, "percent_on_the_guest": 0}}}}, "DD-RSH-CAM": {"moments_and_shares": "Hirshfeld's and Voronoi's, in our DFT code", "by_charge": {"+1": {"nearest_atoms_Å": {"Si": [1.68, 2.56], "Ru": [2.01, 2.06]}, "largest_move_of_a_host_atom_Å": 0.69, "the_cell's_moment_μB": 0, "highest_filled_orbital": {"eV": -0.1, "percent_on_the_guest": 0}, "lowest_empty_orbital": {"eV": 0.38, "percent_on_the_guest": 1}}, "0": {"nearest_atoms_Å": {"Si": [1.68, 2.55], "Ru": [2.01, 2.07]}, "largest_move_of_a_host_atom_Å": 0.69, "the_cell's_moment_μB": 1, "moment_on_the_guest_μB": 0.01, "highest_filled_orbital": {"eV": -0.02, "percent_on_the_guest": 1}, "lowest_empty_orbital": {"eV": 0.46, "percent_on_the_guest": 0}}, "-1": {"is_settled": false, "nearest_atoms_Å": {"Si": [1.67, 2.57], "Ru": [2.02, 2.08]}, "largest_move_of_a_host_atom_Å": 0.67, "the_cell's_moment_μB": 0, "highest_filled_orbital": {"eV": 0.06, "percent_on_the_guest": 1}, "lowest_empty_orbital": {"eV": 0.47, "percent_on_the_guest": 0}}}}}, "structure": {"host": {"relaxed_in": "r²SCAN", "relaxed_by": "our DFT code", "cell": {"a": 4.705}, "sites": [["Ru", "4a", 0.1206, 0.1206, 0.1206], ["Si", "4a", 0.4124, 0.4124, 0.4124]], "starting_structure": "a calculated one from the Materials Project"}, "defect_in_r²SCAN": {"supercell_vectors_Å": [[0.0, -4.705, -9.41], [-9.41, 0.0, 4.705], [-4.705, 9.41, 0.0]], "the_16_nearest_atoms_from_the_guest_by_charge_Å": {"+1": [["Si", -1.19, -0.17, 1.2], ["Ru", 1.61, 0.99, 0.71], ["Ru", 0.25, -0.29, -2.03], ["Si", 0.21, 2.44, -0.76], ["Si", 0.08, -2.47, -0.9], ["Ru", -2.17, -1.48, -0.76], ["Si", 1.71, -1.55, 1.57], ["Si", -2.24, 0.78, -1.67], ["Ru", -0.83, 2.19, 1.72], ["Ru", 0.32, -0.2, 2.97], ["Si", 2.41, 0.81, -1.67], ["Ru", 2.64, -1.39, -0.69], ["Ru", -0.86, -2.52, 1.67], ["Ru", -3.21, 0.93, 0.56], ["Ru", -0.8, 2.18, -2.98], ["Si", -3.17, -1.64, 1.51]], "0": [["Si", -1.19, -0.17, 1.19], ["Ru", 1.61, 0.99, 0.73], ["Ru", 0.27, -0.27, -2.03], ["Si", 0.2, 2.43, -0.76], ["Si", 0.07, -2.46, -0.91], ["Ru", -2.19, -1.47, -0.73], ["Si", 1.7, -1.55, 1.58], ["Si", -2.23, 0.77, -1.66], ["Ru", -0.83, 2.19, 1.73], ["Ru", 0.32, -0.2, 2.98], ["Si", 2.41, 0.82, -1.65], ["Ru", 2.64, -1.38, -0.67], ["Ru", -0.86, -2.52, 1.67], ["Ru", -3.22, 0.94, 0.56], ["Ru", -0.81, 2.18, -2.98], ["Si", -3.17, -1.65, 1.52]]}}}, "notes": {"on all the methods": ["Charges from +1 to −1 were calculated, in a supercell of 72 atoms whose images lie 10.5 Å apart. There, at one mean-value k-point, away from Γ, VASP relaxed 56 defect structures with PBEsol, and then, with r²SCAN, the best at each charge that the defect held. A relaxation stops, often at its first step in the second functional, once it is predicted to gain under 4 meV more in the first or 8 meV in the second (16 after its first step), and that gain is counted. One that runs out of steps may have up to 50 meV left. The size correction (after Kumagai and Oba) uses a static permittivity of 50. Across a direct gap of only 0.43 eV that permittivity may be too large, and so the correction too small. Of the structures in PBEsol, 36 began from random places, at charges of +1, 0 and −1, and eleven of these came to no usable end. Where PBEsol left other forms near the best there, the lowest few were relaxed in r²SCAN too. That stage, with its finds carried to nearby charges, lowered the first supercell's own state by 0.12 eV at −1.", "Only its likeliest places and some random ones were calculated, so a lower one may have been missed.", "A guest that takes a host atom's site, and leaves that atom between the others, can count as this defect too, but the search often misses such forms. The values aren't compared with those of the two as separate defects, which may cost less.", "Only the nearest neighbours are listed, so longer bonds may be left out.", "Every value leaves out spin–orbit coupling, which in r²SCAN narrows the host's gap by 0.07 eV (25%).", "The host was relaxed with its symmetry kept. On a coarser k-mesh that both codes took, VASP's gap with the supercell's PAW files differs from our DFT code's in HSE06 by −0.002 eV (−0.3%), and in DD-RSH-CAM by −0.002 eV (−0.4%).", "DD-RSH-CAM's share of exact exchange comes from the electronic permittivity in r²SCAN, and wasn't made self-consistent. Fitted to the screening in the random-phase approximation on r²SCAN's bands, its inverse range is 1.54 Å⁻¹.", "The search can still miss a lower structure. In 91 settled defects of a random sample, twelve further random starting structures at each charge that they held lowered the least energy at some Fermi level by over 0.1 eV in 11, in r²SCAN's first supercell. The median of those falls was 0.4 eV (17% of the gap), and the largest 1.9 eV. Counting unstable charges too, 27 of 424 states fell by over 0.1 eV. This record's values include no such further random structures.", "At a charge of −1, the stage with random starts replaced the search's earlier state, for a gain of under 0.5 eV. That earlier state didn't go on to any larger supercell or hybrid, where it could be the lower. ", "To scale any error here, 0.1 eV is 13% of this crystal's gap in HSE06. The tests and other runs of ours that the methods' notes cite mostly used earlier builds of the programs."], "on r²SCAN": ["Aligned by the mean electrostatic potential, HSE06's valence-band top lies 0.31 eV below r²SCAN's, and its conduction-band bottom 0.14 eV above r²SCAN's, whose gap is 0.29 eV with the supercell's settings. Unless it is said below, a deep level stays put while those edges move, so its depth changes by that edge's shift.", "With r²SCAN, VASP also relaxed the states that are stable or nearly so in a larger supercell, of 160 atoms whose images lie 14.1 Å apart, and corrected them likewise. That changed their energies by +0.02 eV at +1, +0.04 eV at 0 and +0.01 eV at −1. In that cell they and the perfect crystal were last relaxed with four k-points in place of one, which by itself changed their energies by up to 0.01 eV, except that a state with a trapped or a widely spread carrier kept one, and takes that change from a state without it. The results include those changes, while the structures are the first cell's. Any other charge takes the change of the nearest one that was repeated. Counting from the valence-band top, the first cell alone gave (+1/0) at 0.60 eV.", "At a charge of 0 the electron has a wide orbital made of the band's own states, so that electron's energy is counted from the conduction-band bottom, and moves with it from r²SCAN to HSE06.", "At a charge of 0, with one unpaired electron and 54% of the atoms' spin on three Ru, it has 1 Si at 1.70 Å and 2 Ru at 2.03 to 2.07 Å, and one Si atom has moved 0.7 Å away from it. At a charge of +1, it has 1 Si at 1.69 Å and 2 Ru at 2.02 to 2.06 Å, and one Si atom has moved 0.7 Å away from it.", "From its element at 0 K, whatever else that would form, it costs 3.91 eV less.", "With the Fermi level at the valence-band top, the formation energy is 6.45 eV at a charge of −1. By these runs that charge is never stable, and in a larger cell the defect may not keep it.", "F₂ is taken as no richer than at 1000 K and 1 bar, and all else is at 0 K.", "The level (+1/0) is probably shallow, since nearly all of its depth is the correction for the cell's size.", "The chemical potentials rest on energies at 0 K in r²SCAN, by our DFT code, of the elements, the host and any competing phases, each relaxed within its symmetry and searched for lower magnetic states in small cells. Those phases were picked from lists of known and predicted crystals by earlier calculations and learned potentials' estimates, so one may have been missed. Unmeasured cells that seem to be only the host with a little of the guest weren't counted.", "The potentials depend on a compound that is made of molecules, and is counted as a solid at 0 K. If it's a gas in a real growth, the defect's cost could differ by an eV or more."], "on HSE06": ["Our DFT code then relaxed the perfect cell and three of the defect's structures in HSE06, on the same lattice. The perfect cell's atoms moved by up to 0.02 Å, which gained 0.09 eV, and the defect's structures were given the same moves beforehand. The valence-band top and the gap of 0.74 eV are HSE06's by our DFT code for the crystal's own cell, whose atoms were relaxed likewise, but on a k-mesh and with its symmetry kept. That hardly changed the gap.", "A carrier that is widely spread in r²SCAN isn't shown to be localised in the hybrid. Such an electron's level is less sure.", "A charge of −1 isn't counted, since its last carriers may belong to the host, and stay near the defect only in so small a cell. But it may be a real state of the defect.", "At each structure's end our DFT code searched for a lower electronic state, with the net spin free. The atoms were held in that search, so it can miss a state that is lower only once they have moved. For the states that count it found none more than 0.03 eV lower.", "With r²SCAN, VASP also relaxed the states that are stable or nearly so in a larger supercell, of 160 atoms whose images lie 14.1 Å apart, and corrected them likewise. That changed their energies by +0.02 eV at +1, +0.04 eV at 0 and +0.01 eV at −1. In that cell they and the perfect crystal were last relaxed with four k-points in place of one, which by itself changed their energies by up to 0.01 eV, except that a state with a trapped or a widely spread carrier kept one, and takes that change from a state without it. HSE06 wasn't run in that cell, and its energies at those charges are given the same changes. Any other charge takes the change of the nearest one that was repeated.", "As the Fermi level rises through the gap, the defect's charge seems to go from +1 to 0, then −1. (+1/0) lies 0.33 eV above the valence-band top and 0.41 eV below the conduction-band bottom. (0/−1) isn't settled, and came out 0.50 eV above the valence-band top and 0.24 eV below the conduction-band bottom.", "Counting from the valence-band top, the study from r²SCAN's energies, in the same gap, has (+1/0) at 0.62 eV.", "At a charge of −1, it has 1 Si at 1.68 Å and 1 Ru at 2.01 Å. At a charge of 0, with one unpaired electron and 69% of the atoms' spin on three Ru, it has 1 Si at 1.69 Å and 1 Ru at 2.00 Å. At a charge of +1, it has 1 Si at 1.68 Å and 2 Ru at 1.99 to 2.04 Å.", "The defect's own relaxation in HSE06 gained 0.05 eV at +1, 0.04 eV at 0 and 0.06 eV at −1.", "The following capture's numbers are only for information, and aren't settled, since one of its two states isn't counted as stable. At a charge of −1 the defect can capture a hole from the valence-band top, which frees 0.50 eV. The atoms then move, by 1.4 amu^½ Å in mass-weighted distance, and give 0.18 eV to phonons, so the emission peaks at 0.32 eV. By the forces that set off that motion, the phonons' mean energy is 29 meV, and so the Huang–Rhys factor is 6.0. That makes the band 0.17 eV wide at half its height in the cold, and 0.24 eV at 300 K. The two states' parabolas cross 0.15 eV up, which is the classical barrier to capture without light. Any error in HSE06's gap passes into these energies."], "on DD-RSH-CAM": ["Our DFT code then relaxed the perfect cell and three of the defect's structures in DD-RSH-CAM, on the same lattice. The perfect cell's atoms moved by up to 0.01 Å, which gained 0.03 eV, and the defect's structures were given the same moves beforehand. The valence-band top and the gap of 0.47 eV are DD-RSH-CAM's by our DFT code for the crystal's own cell, whose atoms were relaxed likewise, but on a k-mesh and with its symmetry kept. That hardly changed the gap. DD-RSH-CAM's share of exact exchange falls from 100% at short range to 3% at long range, which is the inverse of the crystal's electronic permittivity, and is half way between at 0.3 Å. Where a band edge is made of d levels whose shell isn't full, DD-RSH-CAM's gap can be far too wide: by 1 to 3 eV in the monoxides from MnO to NiO (Liu et al., 2020, J. Phys.: Condens. Matter 32, 015502). In our tests it is 0.7 eV too wide in TiO₂, whose shell is empty, and in LiCoO₂, whose cobalt has no moment, it is 6.5 eV where HSE06 gives 4.2.", "A carrier that is widely spread in r²SCAN isn't shown to be localised in the hybrid. Such an electron's level is less sure.", "A charge of −1 isn't counted, since its last carriers may belong to the host, and stay near the defect only in so small a cell. But it may be a real state of the defect.", "At each structure's end our DFT code searched for a lower electronic state, with the net spin free. The atoms were held in that search, so it can miss a state that is lower only once they have moved. For the states that count it found none more than 0.03 eV lower.", "With r²SCAN, VASP also relaxed the states that are stable or nearly so in a larger supercell, of 160 atoms whose images lie 14.1 Å apart, and corrected them likewise. That changed their energies by +0.02 eV at +1, +0.04 eV at 0 and +0.01 eV at −1. In that cell they and the perfect crystal were last relaxed with four k-points in place of one, which by itself changed their energies by up to 0.01 eV, except that a state with a trapped or a widely spread carrier kept one, and takes that change from a state without it. DD-RSH-CAM wasn't run in that cell, and its energies at those charges are given the same changes. Any other charge takes the change of the nearest one that was repeated.", "As the Fermi level rises through the gap, the defect's charge seems to go from +1 to 0, then −1. (+1/0) lies 0.18 eV above the valence-band top and 0.29 eV below the conduction-band bottom. (0/−1) isn't settled, and came out 0.35 eV above the valence-band top and 0.11 eV below the conduction-band bottom.", "Counting from the valence-band top, the study from r²SCAN's energies, in HSE06's gap of 0.7 eV, has (+1/0) at 0.62 eV. That puts (+1/0) 0.12 eV below HSE06's conduction-band bottom.", "At a charge of −1, it has 1 Si at 1.67 Å and 1 Ru at 2.02 Å. At a charge of 0, with one unpaired electron and 66% of the atoms' spin on three Ru, it has 1 Si at 1.68 Å and 1 Ru at 2.01 Å. At a charge of +1, it has 1 Si at 1.68 Å and 1 Ru at 2.01 Å.", "The defect's own relaxation in DD-RSH-CAM gained 0.03 eV at +1, 0.03 eV at 0 and 0.04 eV at −1."]}, "run_times": ["HSE06 single point, with a search for lower states, in our DFT code, 2 runs (72 to 73 atoms): 1,398 to 1,705 s each on 8 vCPUs (Intel Xeon).", "HSE06 relaxation, with a search for lower states, in our DFT code, 5 runs (72 to 73 atoms): 472 to 2,585 s each on 8 vCPUs (AMD EPYC, Intel Xeon).", "HSE06 band edges of the host in our DFT code, 2 runs (8 atoms): 19 to 32 s each on 16 vCPUs (AMD EPYC).", "HSE06 relaxation of the host's own cell in our DFT code (8 atoms): 15 s on 8 vCPUs (AMD EPYC).", "DD-RSH-CAM single point, with a search for lower states, in our DFT code (72 atoms): 2,291 s on 8 vCPUs (Intel Xeon).", "DD-RSH-CAM relaxation, with a search for lower states, in our DFT code, 4 runs (72 to 73 atoms): 902 to 1,779 s each on 8 vCPUs (AMD EPYC, Intel Xeon).", "DD-RSH-CAM band edges of the host in our DFT code, 2 runs (8 atoms): 22 to 37 s each on 16 vCPUs (AMD EPYC, Intel Xeon).", "DD-RSH-CAM relaxation of the host's own cell in our DFT code (8 atoms): 20 s on 8 vCPUs (AMD EPYC).", "HSE06 single point of a reference in our DFT code (2 atoms): 5 s on 8 vCPUs (AMD EPYC).", "r²SCAN single point, with a search for lower states, in our DFT code, 3 runs (72 to 73 atoms): 123 to 176 s each on 8 vCPUs (AMD EPYC, Intel Xeon).", "r²SCAN single point of a reference in our DFT code (2 atoms): 5 s on 8 vCPUs (AMD EPYC)."]}